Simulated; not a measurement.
{"formula": "MgCd2ZnO4", "space_group": "Imma", "property": "Seebeck coefficient against doping and temperature", "of": {"carriers": "holes"}, "method": {"name": "Boltzmann equation at a constant relaxation time, on HSE06's bands with spin–orbit coupling, as our own script fitted them to its levels and r²SCAN's", "program": "The DFT code and BoltzTraP2 26.3.1", "known_error": "In our tests on 16 doped crystals with gaps under 1 eV in r²SCAN, it missed 66 measured coefficients by 20 μV/K in the median, and nine in ten by under 70."}, "notes": ["BoltzTraP2 interpolated the bands from 422 k-points that symmetry leaves distinct, and misses further points near the edges by about 2 meV.", "Each mass is that of one parabolic band with as many holes and the same conductivity or Seebeck coefficient.", "The values without an axis are for grains of all orientations side by side.", "While one sign of carrier conducts, the coefficient depends on how the relaxation time changes with energy, and not on its length. The second set of values has scattering in proportion to the density of states, which in doped crystals missed measurements by more, nearly always falling short, and sometimes had the wrong sign.", "Doping only moves the Fermi level in the static crystal's bands, which is crude at 10²¹ per cm³. Phonon drag and polarons are left out, and whether the crystal can be so doped or so heated isn't calculated.", "The remaining notes are on the crystal's structure and ground state.", "The gap of an oxide of Zn, Cd, In or tetravalent Sn in r²SCAN is often half the real one."], "caution": "Some of these results are doubtful; see the notes after them.", "structure": {"cell": {"a": 6.327, "b": 6.345, "c": 8.975}, "sites": [["Mg", "4c", 0.25, 0.25, 0.25], ["Cd", "4a", 0, 0, 0], ["Cd", "4d", 0.25, 0.25, 0.75], ["Zn", "4b", 0, 0, 0.5], ["O", "8h", 0, 0.0206, 0.2577], ["O", "8i", 0.2314, 0.25, 0.4894]], "relaxed_in": "r²SCAN", "starting_structure": "a calculated one from the Alexandria database"}, "values": {"net_doping_per_cm3": [1e+18, 1e+19, 1e+20, 1e+21], "seebeck_coefficient_microvolt_per_K": {"300 K": [688, 490, 299, 133], "600 K": [785, 586, 389, 198], "900 K": [826, 628, 430, 234]}, "seebeck_coefficient_with_scattering_by_density_of_states_microvolt_per_K": {"300 K": [563, 368, 194, 92], "600 K": [715, 518, 325, 161], "900 K": [784, 586, 389, 205]}, "seebeck_coefficient_by_axis_microvolt_per_K": {"a": {"300 K": [705, 507, 313, 136], "600 K": [790, 592, 394, 200], "900 K": [828, 630, 432, 235]}, "b": {"300 K": [710, 512, 319, 147], "600 K": [805, 607, 409, 216], "900 K": [844, 646, 448, 250]}, "c": {"300 K": [666, 469, 280, 121], "600 K": [768, 569, 372, 184], "900 K": [812, 614, 416, 221]}}, "conductivity_over_relaxation_time_1e18_per_ohm_m_s": {"300 K": [0.03, 0.3, 3.0, 29], "600 K": [0.028, 0.28, 2.8, 27], "900 K": [0.027, 0.27, 2.7, 26]}, "conductivity_over_relaxation_time_by_axis_1e18_per_ohm_m_s": {"a": {"300 K": [0.028, 0.28, 2.8, 30], "600 K": [0.029, 0.29, 2.9, 28], "900 K": [0.028, 0.28, 2.7, 27]}, "b": {"300 K": [0.019, 0.19, 2.0, 21], "600 K": [0.021, 0.21, 2.2, 22], "900 K": [0.022, 0.22, 2.2, 23]}, "c": {"300 K": [0.042, 0.42, 4.1, 35], "600 K": [0.034, 0.34, 3.4, 32], "900 K": [0.03, 0.3, 3.0, 29]}}, "fermi_level_below_the_valence_band_top_eV": {"300 K": [-0.12, -0.06, 0.0, 0.09], "600 K": [-0.32, -0.2, -0.08, 0.06], "900 K": [-0.54, -0.36, -0.18, 0.01]}, "conductivity_mass_in_electron_masses": {"300 K": [0.95, 0.95, 0.95, 0.98], "600 K": [1.0, 1.0, 1.0, 1.0], "900 K": [1.1, 1.1, 1.1, 1.1]}, "seebeck_mass_in_electron_masses": {"300 K": [4.5, 4.5, 4.7, 5.1], "600 K": [4.8, 4.8, 4.8, 4.7], "900 K": [4.4, 4.4, 4.4, 4.3]}, "highest_power_factor_over_relaxation_time_1e10_W_per_m_K2_s": {"300 K": 51, "600 K": 110, "900 K": 140}, "doping_at_that_power_factor_per_cm3": {"300 K": 1e+21, "600 K": 1e+21, "900 K": 1e+21}, "seebeck_coefficient_at_that_power_factor_microvolt_per_K": {"300 K": 135, "600 K": 198, "900 K": 234}, "gap_of_these_bands_eV": 1.92}, "ground_state": {"method": "r²SCAN", "program": "dft", "energy_above_hull_meV_per_atom": 77, "magnetic_order": "none"}, "notes_on_the_results": {"notes": ["The bands are r²SCAN's, corrected by a fit to HSE06's own levels at 38 k-points. Near the edges the fit misses a point that is left out of it by about 2 meV, on average.", "The bands have a gap of 1.92 eV, against a gap of 0.98 eV in r²SCAN with spin–orbit coupling.", "Within 0.3 eV of their top, the valence bands have maxima at Γ (one valley), at Γ (one valley, 0.02 eV lower), at Γ (one valley, 0.04 eV lower) and at Γ (one valley, 0.13 eV lower).", "The highest power factor is sought among the dopings of 10¹⁷ to 10²¹ per cm³ that give the coefficient the carriers' own sign, and leave the Fermi level within 0.5 eV of the gap. At 600 and 900 K it is still rising at one of those limits."]}, "run_times": {"this_property": ["r²SCAN+SOC single point with band energies, 8 runs (16 atoms, 5×5×5 k-mesh): from 12 s (bands at 4 k-points) to 32 s (bands at 90 k-points) on 16 vCPUs (AMD EPYC), summing to 3.4 min.", "Gaussian-process model of a hybrid's correction to the bands, 3 runs: 2 s each on 4 vCPUs (AMD EPYC), summing to 6 s.", "HSE06+SOC single point with band energies, 3 runs (16 atoms, 3×3×3 k-mesh, light settings): from 57 s (bands at 12 k-points) to 81 s (bands at 9 k-points) on 16 vCPUs (AMD EPYC), summing to 3.5 min.", "BoltzTraP2, band interpolation and Boltzmann transport (16 atoms, 9 bands, 422 irreducible k-points): 6 s on 4 vCPUs (AMD EPYC).", "BoltzTraP2, band interpolation and search for valleys (16 atoms, 9 bands, 422 irreducible k-points): 3 s on 4 vCPUs (AMD EPYC).", "Together these used 1.8 vCPU-hours."]}}